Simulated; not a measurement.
{"formula": "V3Rh4Zn", "space_group": "Pmma", "property": "electric field gradients and quadrupole couplings", "method": {"name": "r²SCAN", "program": "dft", "known_error": "In our tests on 74 crystals, none a known magnet or with a U, 83 quadrupole couplings lay typically 10% from the measured ones, but small ones can be far off, and in four salts with nearly degenerate d orbitals Fe's Mössbauer splittings were mostly 1.6 to 3 times too large."}, "notes": ["The gradients are for atoms at rest. Vzz is the tensor's principal value of largest size. A coupling is the size of eQVzz/h, for the isotope's tabulated quadrupole moment Q (Stone, IAEA, INDC(NDS)-0833, 2021). A site's number counts its element's sites in the structure's order.", "The gradients are those of the magnetic state, whose order, uneven filling of the orbitals or slight distortion can give a site a gradient or an asymmetry that the structure's symmetry forbids. Where it makes a site's atoms differ, the largest is given. An NQR line leaves out the hyperfine field of that order, which would split it.", "The remaining notes are on the crystal's structure and ground state.", "r²SCAN can give a metal moments that are too large, or that the real one lacks, and can choose the wrong order."], "caution": "Some of these results are doubtful; see the notes after them.", "structure": {"cell": {"a": 8.676, "b": 5.562, "c": 4.474}, "sites": [["V", "2a", 0, 0, 0], ["V", "2e", 0.25, 0, 0.3816], ["V", "2f", 0.25, 0.5, 0.3745], ["Rh", "4h", 0, 0.2471, 0.5], ["Rh", "4k", 0.25, 0.252, 0.8856], ["Zn", "2b", 0, 0.5, 0]], "relaxed_in": "r²SCAN", "starting_structure": "a calculated one from the Alexandria database"}, "values": {"sites": {"V1": {"Vzz_1e21_V_per_m2": 3.04, "asymmetry": 0.62, "Vzz_axis": "along b (towards a neighbouring Zn)", "isotope": "51V", "quadrupole_coupling_size_MHz": 3.83, "highest_NQR_line_MHz": 0.787}, "V2": {"Vzz_1e21_V_per_m2": -0.28, "asymmetry": 0.41, "Vzz_axis": "along c", "isotope": "51V", "quadrupole_coupling_size_MHz": 0.351, "highest_NQR_line_MHz": 0.074}, "V3": {"Vzz_1e21_V_per_m2": -2.21, "asymmetry": 0.35, "Vzz_axis": "along b (towards a neighbouring V)", "isotope": "51V", "quadrupole_coupling_size_MHz": 2.78, "highest_NQR_line_MHz": 0.589}, "Rh1": {"Vzz_1e21_V_per_m2": 4.57, "asymmetry": 0.36}, "Rh2": {"Vzz_1e21_V_per_m2": 2.94, "asymmetry": 0.69}, "Zn": {"Vzz_1e21_V_per_m2": -1.43, "asymmetry": 0.12, "isotope": "67Zn", "quadrupole_coupling_size_MHz": 4.22, "highest_NQR_line_MHz": 1.26}}}, "ground_state": {"method": "r²SCAN", "program": "dft", "energy_above_hull_meV_per_atom": 57, "magnetic_order": "antiferromagnetic"}, "notes_on_the_results": {"notes": ["At V2, a coarser mesh of k-points changes the gradient by 6%.", "By Löwdin's projections, V1's d orbitals hold 3.85 electrons, and dxy + dx²−y² − (dxz + dyz)/2 − dz² is +0.15, with z along the axis of Vzz; V2's d orbitals hold 3.79 electrons, and dxy + dx²−y² − (dxz + dyz)/2 − dz² is −0.02, with z along the axis of Vzz; V3's d orbitals hold 3.86 electrons, and dxy + dx²−y² − (dxz + dyz)/2 − dz² is −0.14, with z along the axis of Vzz. These counts move charge from anions to cations, so they compare only between sites with like neighbours, and to about 0.03 electron. A positive imbalance makes Vzz more positive, but uneven p orbitals, which aren't counted, often outweigh it.", "At Rh1, Rh2 and Zn, a coarser mesh of k-points may change the gradient by up to a quarter, or by 0.04 × 10²¹ V/m² where it is small.", "The remaining notes are on the crystal's structure and ground state.", "In its magnetic order, a distortion shifts atoms by up to 0.02 Å, which is averaged out in the structure that is given."]}, "run_times": {"this_property": ["r²SCAN single point with electric field gradients, 2 runs (32 atoms, spin-polarised): 3.4 min (128 k-points) and 6.2 min (240 k-points) on 16 vCPUs (Intel Xeon).", "r²SCAN single point (32 atoms, 192 k-points, spin-polarised): 4.4 min on 16 vCPUs (Intel Xeon).", "Together these used 3.7 vCPU-hours."]}}